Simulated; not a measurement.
{"formula": "Hf6CuSn2", "space_group": "P-62m", "property": "orbital make-up of the electronic states", "method": {"name": "r²SCAN, with Löwdin's projections of the states", "program": "our DFT code", "known_error": "In our tests on 61 crystals, our DFT code and VASP agreed within 0.05 eV on a centre and 1 point on a share nine times in ten, but another choice of orbitals often changes a share by 10 to 60% of itself, and typically moves a centre by 0.1 eV, or by 0.3 for an early metal's d and 0.7 for a metal's p."}, "notes": ["Our DFT code projects the states on free atoms' orbitals, made orthogonal by Löwdin's method, and our own script averages over energy, so counts and shares are approximate.", "A shell's centre is the mean energy of the middle 80% of its filled states, over all its element's atoms, and its marks are the means around their 10% and 90% points. Its count includes its share of the bonds, so a formally empty shell has one too.", "Energies are from the Fermi level, and states are counted down to −12 eV, or −17 for Hf 5d, Sn 5s and Sn 5p. A shell may have gaps between its marks, so its centre is a mean and needn't be a level. Weight in a distant band can pull a mark far out, and the centre too.", "Densities of states are of both spins, and are converged to about 5%, except beside narrow peaks and in dips. Those at the Fermi level are averaged over about 0.1 eV, so beside a steep edge they take in its tail.", "The rest of the states lies in shells that aren't named, such as most elements' outer s, or in no orbital, as between the atoms. Most metals' empty p shells aren't projected on, so their neighbours' counts and shares take in part of that weight.", "These states are calculated without spin–orbit coupling, which would split Hf 5d and Sn 5p."], "values": {"filled_shells": {"Hf 5d": {"electrons_per_atom": 3.1, "centre_eV": -1.62, "lower_mark_eV": -4.7, "upper_mark_eV": -0.3}, "Cu 3d": {"electrons_per_atom": 9.5, "centre_eV": -3.99, "lower_mark_eV": -4.4, "upper_mark_eV": -3.3}, "Sn 5s": {"electrons_per_atom": 1.3, "centre_eV": -8.02, "lower_mark_eV": -9.3, "upper_mark_eV": -4.5}, "Sn 5p": {"electrons_per_atom": 3.0, "centre_eV": -2.86, "lower_mark_eV": -5.1, "upper_mark_eV": -0.9}}, "states_at_the_fermi_level_per_eV_per_atom": 0.7, "mean_states_per_eV_per_atom_in_ranges_from_the_fermi_level": {"−1.5 to 0 eV": 0.99, "−0.3 to 0 eV": 0.82, "0 to 0.3 eV": 0.64, "0 to 1.5 eV": 0.64}, "shares_at_the_fermi_level_percent": {"Hf 5d": 84, "Sn 5p": 5, "Cu 3d": 3, "the rest": 7}, "states_at_the_fermi_level_per_eV_per_atom_of_its_element": {"Hf 5d": 0.88, "Cu 3d": 0.16, "Sn 5s": 0.007, "Sn 5p": 0.17}}, "structure": {"cell": {"a": 7.734, "c": 3.631}, "sites": [["Hf", "3f", 0.3959, 0, 0], ["Hf", "3g", 0.7547, 0, 0.5], ["Cu", "1a", 0, 0, 0], ["Sn", "2d", "1/3", "2/3", 0.5]], "relaxed_in": "r²SCAN", "starting_structure": "a calculated one from the Alexandria database"}, "ground_state": {"method": "r²SCAN", "program": "our DFT code", "energy_above_hull_meV_per_atom": 0, "magnetic_order": "none"}, "notes_on_the_results": {"notes": ["Within 1.5 eV of the Fermi level the density of states, per eV and atom and averaged over about 0.1 eV, is highest (1.59) at −0.50 eV. It stays above half of that from −0.97 to −0.12 eV. Within 1.5 eV of the Fermi level it is lowest (0.36) at +0.80 eV."]}, "run_times": {"this_property": ["Our DFT code, r²SCAN single point with density of states (9 atoms, 360 k-points, 1,800-point k-mesh for the density of states): 43 s on 16 vCPUs (AMD EPYC)."]}}